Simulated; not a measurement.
{"step": "CF3C(O)O* → CF3CO* + O*", "face": "Rh(100)", "about": "Part of a network of reactions for the thermal atomic layer deposition of Rh on itself. The slab was cut from the crystal at rev-vdW-DF2's lattice (a = 3.811 Å), and is 7.6 Å thick, with its lowest 60% of atoms held. In rev-vdW-DF2 its surface energy is 14% above that of the lowest face that was tried, (111). In rev-vdW-DF2's tests of this slab with Cl, CO and an adatom, a finer k-mesh than the energies' moved an energy of adsorption by up to 0.01 eV (0.6%), a wider cell (where the site was the same) by 0.007 eV (0.4%), and more held layers by 0.02 eV (1.1%), where the percentages are of those energies' mean size.", "method": "Plane-wave PAW DFT in our DFT code. rev-vdW-DF2 made the structures and vibrations, from starts that learned potentials proposed, and r²SCAN+rVV10, optB88-vdW and RPBE are single points on those structures. optB88-vdW is close kin to rev-vdW-DF2, so their agreement shows little, and RPBE has no dispersion, so it binds large fragments too weakly. A star marks what is adsorbed. Each fragment is alone in its cell on a clean face, where a film that grows is crowded and rough. Energies are electronic, with no zero-point energy unless they say so. The slab is Rh80, with its lowest 48 atoms held, in a cell of 1.16 nm² by 25 Å, with a dipole correction. Its k-mesh is 2×2 shifted for structures and 3×3 for energies, which are extrapolated from a Gaussian smearing of 0.2 eV. Each energy had a search for lower electronic states. rev-vdW-DF2's also tested for a magnet, and the other methods have spin only where it found one. Wavenumbers are with the slab held still, so by the reduced mass the stretch of a bond to one of its atoms is too low, by up to about half where that atom is much the lighter. Reactants and products are each at their lowest found, and apart, from runs that aren't among those timed here. Atoms count as bonded within 1.22 times the sum of their covalent radii plus 0.1 Å, and hollows of different stacking aren't told apart.", "search": "The learned potential PET-MAD began 18 scans and 40 guesses with the bonds half made, and refined the lowest, which it also tried at 24 other places. Another learned potential climbed from 32 copies of the lowest tops. DFT tried 2 of the lowest paths, and a lower one may exist. Moves between sites and conformers are taken to be faster than the step. One calculator jumped between all these structures, which is the likely cause of any warning on its trajectory's energy.", "known_errors": ["Against 15 barriers of small molecules on Ru, Rh, Ir and NiAl, derived from measurements (three are those of functionals that match molecular beams, one of them RPBE), the mean absolute error was 0.41 eV (46% of the mean size) in rev-vdW-DF2, 0.50 (55%) in r²SCAN+rVV10, 0.35 (39%) in optB88-vdW and 0.16 (18%) in RPBE. On average rev-vdW-DF2 put the 7 from the gas 0.56 eV (77%) too low, the 5 splittings on the surface 0.29 eV (31%) too low and the 3 recombinations 0.28 eV (22%) too high. In rev-vdW-DF2, 29 differences between them of over 0.2 eV (0.87 on average) were 58% off, and 86% had the right sign. So rev-vdW-DF2 missed our pass mark (0.2 eV and 25%, with differences under 50% off and 85% right in sign). RPBE met it. Trends between faces are barely tested. No measured case had a halogen, a precursor or a large ligand, or was on Mo or a silicide.", "A random 162 steps were searched again on PET-MAD alone, about three times as hard and from another seed. In rev-vdW-DF2 its top was over 0.1 eV lower (about 14% of a typical barrier) in 24, and that much higher in 11. Only 10 of the lower ones were converged saddles that lead to the products, and those were at most 0.5 eV lower.", "As a test of the program alone, VASP made r²SCAN+rVV10 single points on the same structures for 1099 steps of smaller fragments without spin. Its barriers differed from our DFT code's by a mean 0.004 eV (0.6% of their mean size), and by at most 0.03."], "outcome": "The top is a saddle that was converged on DFT's forces, with a negative curvature along its mode. DFT relaxations from its two sides gave the structures before and after it. Those could stop at 0.05 eV/Å, so either may be a shelf and no true minimum.", "top_above_the_reactants_eV": {"rev-vdW-DF2": 0.74, "r²SCAN+rVV10": 0.71, "optB88-vdW": 0.75, "RPBE": 1.19, "range": "0.48 eV, 57% of their mean size (0.04 eV without RPBE)"}, "reaction_energy_eV": {"rev-vdW-DF2": -0.25, "r²SCAN+rVV10": -0.44, "optB88-vdW": -0.2, "RPBE": 0.33, "range": "0.77 eV, 252% of their mean size (0.24 eV without RPBE)", "signs": "differ, but only by RPBE's"}, "rates": {"about": "By transition-state theory, at kT/h over the highest in free energy of the top and the two sides, with no tunnelling, diffusion or count of equivalent paths. Where two fragments meet, a constant is per site, and is to be multiplied by both coverages. The adsorbate's atoms vibrate harmonically on a rigid slab, with imaginary modes and those under 50 cm⁻¹ raised to that, which understates the entropy of what is loosely bound.", "°C": [200, 300, 400], "forward": {"rev-vdW-DF2_zero_point_change_to_the_top_eV": -0.08, "rev-vdW-DF2_prefactor_over_the_top_at_300_°C_per_s": "1.2e+12", "log10_rate_constant_per_s": {"rev-vdW-DF2": [4.9, 6.2, 7.1], "r²SCAN+rVV10": [5.3, 6.5, 7.3], "optB88-vdW": [4.9, 6.2, 7.1], "RPBE": [0.1, 2.3, 3.8], "range": [5.2, 4.2, 3.5], "range_without_RPBE": [0.4, 0.3, 0.2]}}, "backward": {"rev-vdW-DF2_zero_point_change_to_the_top_eV": 0.02, "rev-vdW-DF2_prefactor_over_the_top_at_300_°C_per_s": "3.7e+12", "log10_rate_constant_per_s": {"rev-vdW-DF2": [1.8, 3.7, 5.0], "r²SCAN+rVV10": [0.1, 2.2, 3.8], "optB88-vdW": [2.3, 4.1, 5.3], "RPBE": [3.2, 4.8, 6.0], "range": [3.1, 2.6, 2.2], "range_without_RPBE": [2.2, 1.9, 1.5]}}}, "in_rev-vdW-DF2": {"apart": {"CF3C(O)O*": "O to 1 Rh (×2)", "O*": "O to 4 Rh", "CF3CO*": "O to 2 Rh; C to 2 Rh"}, "along_the_path": {"before": {"eV_against_the_top_on_the_structures_mesh": -0.62, "parting_C2–O3_Å": 1.31, "bonded": "O to 2 Rh (×2); C to 2 Rh"}, "top": {"eV_against_the_top_on_the_structures_mesh": 0.0, "parting_C2–O3_Å": 1.94, "bonded": "O to 1 Rh; C to 1 Rh; O to 2 Rh"}, "after": {"eV_against_the_top_on_the_structures_mesh": -0.4, "parting_C2–O3_Å": 3.1, "bonded": "O to 1 Rh; C to 1 Rh; O to 2 Rh"}}, "at_the_top": {"bonds_to_the_slab_Å": {"O1–Rh(s)": [2.07], "C2–Rh(s)": [2.03], "O3–Rh(s)": [1.94, 1.97]}, "own_bonds_Å": {"O1–C2": 1.26, "C2–C4": 1.55, "C4–F5": 1.36, "C4–F6": 1.35, "C4–F7": 1.34}, "bader_charge_e": -1.02, "bader_charges_e": {"O1": -1.02, "C2": 0.81, "O3": -0.73, "C4": 1.79, "F5": -0.62, "F6": -0.64, "F7": -0.61}, "work_function_eV": {"clean": 5.37, "with_it": 5.8}, "d_band_centre_of_the_bonded_atoms_when_clean_eV": -1.69, "largest_move_of_a_slab_atom_Å": 0.13, "wavenumbers_cm-1": "345i 47 55 68 143 152 220 279 352 399 419 469 511 550 590 699 858 1076 1120 1164 1369", "structure_Å": "O1 0.00 0.00 2.01; C2 0.46 -1.17 1.84; O3 2.33 -0.82 1.42; C4 0.66 -1.99 3.13; F5 -0.56 -2.40 3.56; F6 1.42 -3.09 2.93; F7 1.23 -1.26 4.10; Rh(s) -0.17 0.67 0.06; Rh(s) -0.08 -2.08 0.10; Rh(s) 2.63 -2.18 0.07; Rh(s) 2.60 0.62 0.11"}}, "run_times": ["a search for a fragment's poses with the learned potential PET-MAD (87 atoms): 1,102 s on 16 vCPUs (Intel Xeon).", "a search for a step's saddles with the learned potential PET-MAD (87 atoms): 1,006 s on 16 vCPUs (Intel Xeon).", "rev-vdW-DF2 search for a saddle and its ends in our DFT code, with the learned potential PET-MAD choosing the steps (87 atoms): 1,222 s on 16 vCPUs (Intel Xeon).", "rev-vdW-DF2 relaxation of a slab in our DFT code (80 atoms): 67 s on 16 vCPUs (Intel Xeon).", "rev-vdW-DF2 single point on a slab in our DFT code, with a search for lower electronic states, 3 runs (80 to 87 atoms): 36 to 611 s each on 16 vCPUs (AMD EPYC).", "r²SCAN+rVV10 single point on a slab in our DFT code, with a search for lower electronic states, 2 runs (80 to 87 atoms): 157 to 538 s each on 16 vCPUs (AMD EPYC, Intel Xeon).", "optB88-vdW single point on a slab in our DFT code, with a search for lower electronic states, 2 runs (80 to 87 atoms): 81 to 129 s each on 16 vCPUs (AMD EPYC, Intel Xeon).", "RPBE single point on a slab in our DFT code, with a search for lower electronic states, 2 runs (80 to 87 atoms): 104 to 153 s each on 16 vCPUs (Intel Xeon).", "searches for saddles and their ends with a learned potential, and not DFT (87 atoms): 14 s on one shared H100.", "rev-vdW-DF2 force constants of an adsorbate by finite differences in our DFT code, 2 runs (87 atoms): 525 to 739 s each on 16 vCPUs (AMD EPYC, Intel Xeon)."]}